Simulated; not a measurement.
{"formula": "YbMgNiH4", "space_group": "P2_13", "property": "large polarons", "method": {"name": "r²SCAN, by Fröhlich's model and Feynman's solution of it, from the band masses, the Born charges and the vibrations at Γ", "program": "dft", "known_error": "In our tests on six simple semiconductors and halides, the electrons' coupling lay within 20% of the value that follows from measurements in five (listed by Devreese, arXiv:cond-mat/0004497) and was half of it in CuCl (whose measured phonon we took from memory), and holes, edges of d or f bands and compounds of Pb, Bi or Po weren't tested."}, "notes": ["Masses are in electron masses, at the polar phonons' energy from each band edge, and α is the Fröhlich coupling. The model leaves out short-range forces, which can trap a carrier whatever its α.", "Here k is in the reciprocal vectors of the cell that is given.", "The values leave out spin–orbit coupling.", "The remaining notes are on the crystal's structure and ground state.", "r²SCAN binds trivalent Yb too weakly, by about 0.6 eV for each Yb atom beyond its usual error, and divalent YbCl₂ by 0.4, in our tests against measurement.", "r²SCAN puts ytterbium's filled 4f states too high, so the real gap may be much wider than r²SCAN's.", "With spin–orbit coupling a gap in r²SCAN is usually too narrow, so it needn't be nearer the real one than the gap without."], "caution": "Some of these results are doubtful; see the notes after them.", "values": {"electron_frohlich_coupling": null, "electron_polaron_binding_meV": null, "electron_polaron_mass_m_e": null, "hole_frohlich_coupling": null, "hole_polaron_binding_meV": null, "hole_polaron_mass_m_e": null, "mean_longitudinal_polar_phonon_meV": null}, "structure": {"cell": {"a": 6.608}, "sites": [["Yb", "4a", 0.3501, 0.3501, 0.3501], ["Mg", "4a", 0.6585, 0.6585, 0.6585], ["Ni", "4a", 0.0444, 0.0444, 0.0444], ["H", "4a", 0.9069, 0.9069, 0.9069], ["H", "12b", 0.0604, 0.5584, 0.2408]], "relaxed_in": "r²SCAN", "starting_structure": "a calculated one from the Materials Project"}, "ground_state": {"method": "r²SCAN", "program": "dft", "energy_above_hull_meV_per_atom": 24, "magnetic_order": "none"}, "notes_on_the_results": {"notes": ["A polar vibration is so soft that the coupling depends on small errors in the forces. The lowest polar one lies at 31 cm⁻¹, and its kinetic energy is 83% Yb and 14% Ni. Adding (2.5 meV)² to the square of each vibration's energy changes the coupling by more than our limit of 8%.", "ε∞ is 11.01 and ε₀ is 41.9, and 1/ε∞ − 1/ε₀, as a mean over directions, is 0.0670. The longitudinal polar modes that screen most lie between 6 and 74 meV. One mean stands for them only roughly. Of all this, only ε∞ counts as a value.", "Electrons, at a point near k = (0.44, 0, 0): the conductivity mass is 1.3, and α uses ⟨√m⟩² = 1.4, over 2 bands. Summed over the polar modes, α is 2.65, and with a mean phonon of 16 meV the length √(ħ/2mω) is 13.2 Å. The polaron is bound by 43.2 meV, and its mass is 2.3. With the band's anisotropy, the coupling is taken to add to the polaron's mass as α = 2.93 would in a round band. The bands' mixing, which is left out, would make the polaron heavier. By direction and band, the masses run from about 0.66 to 5.3 or more, so one mass stands for them only roughly. None of these numbers for the electrons counts as a value, since they rest on that soft vibration, and since in r²SCAN another valley at a point near k = (0.01, 0, 0.01), or a flat stretch of the band, lies within 0.05 eV of their edge, and the model leaves that out.", "Holes, at M: the conductivity mass is 10, and α uses ⟨√m⟩² = 11, over 2 bands. Summed over the polar modes, α is 7.31, and with a mean phonon of 16 meV the length √(ħ/2mω) is 4.8 Å. The polaron is bound by 135 meV, and its mass is 160. The bands' mixing, which is left out, would make the polaron heavier. By direction and band, the masses run from about 4.4 to 24 or more, so one mass stands for them only roughly. The polaron's binding and mass are unsure, since so strongly coupled a carrier may well trap itself and hop, which a large polaron's model doesn't describe. None of these numbers for the holes counts as a value, since they rest on that soft vibration.", "A semilocal functional puts the filled 4f levels of Yb too high, which tends to make the screening too strong. A hole in those levels may really stay on one atom, which the model leaves out.", "With so narrow a calculated gap, ε∞ and a light band's mass can be far off, and the polarons' values with them."]}, "run_times": {"this_property": ["r²SCAN DFPT Γ-point phonons, permittivity and Born charges with their ground state (28 atoms, 128 k-points, 360-point k-mesh for the field's response in a reduced basis): 62 min on 16 vCPUs (Intel Xeon).", "r²SCAN single point with band energies, 3 runs (28 atoms, 5×5×5 k-mesh): from 9 s (bands at 15 k-points) to 24 s (bands at 99 k-points) on 16 vCPUs (Intel Xeon), summing to 51 s.", "r²SCAN single point with band energies, 2 runs (28 atoms, 5×5×5 k-mesh): 23 s (bands at 1 k-point) and 24 s (bands at 2 k-points) on 4 vCPUs (Intel Xeon).", "Together these used 17 vCPU-hours."]}}